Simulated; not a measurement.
{"formula": "AgIn3Se5", "space_group": "P1", "property": "electronic permittivity and Born charges", "method": {"name": "HSE06 perturbation theory, with the ions held, on the structure from r²SCAN+rVV10", "program": "dft", "known_error": "In our tests of HSE06 on 19 crystals without moments, the electronic permittivity was typically 2% from the measured one, and at worst 35% too low."}, "notes": ["The indices and the reflectance, at normal incidence, hold well below the gap and above the vibrations, and the polarisability is by Clausius and Mossotti's relation. A single permittivity is a mean over directions, and the single index and the reflectance follow from the mean electronic permittivity. The principal indices are listed lowest first, and the birefringence is their spread.", "Tensors have x along a and y in the plane of a and b, and a Born tensor is that of the atom at its site's listed position, with a row for each direction of the field. An element's sites are numbered in the structure's order.", "The structure's stability wasn't tested in HSE06.", "The remaining notes are on the crystal's structure and ground state.", "r²SCAN+rVV10 puts Cu's and Ag's filled d levels too high, so such a compound's gap is typically 0.6 to 1.1 eV too narrow, and can close."], "caution": "Some of these results are doubtful; see the notes after them.", "values": {"electronic_permittivity": 6.94, "refractive_index": 2.63, "principal_refractive_indices": [2.608, 2.638, 2.655], "birefringence": 0.047, "reflectance_below_the_gap": 0.202, "electronic_polarisability_Å3_per_formula_unit": 39.9, "electronic_permittivity_tensor": [[6.94, -0.01, 0.06], [-0.01, 7.04, -0.01], [0.06, -0.01, 6.82]], "born_charges_e": [{"site": "Ag", "mean": 1.08, "tensor": [[1.11, -0.08, -0.01], [0.03, 1.08, -0.04], [-0.1, -0.08, 1.05]]}, {"site": "In1", "mean": 2.82, "tensor": [[2.77, 0.17, -0.58], [-0.2, 2.79, -0.05], [0.48, 0.04, 2.9]]}, {"site": "In2", "mean": 2.84, "tensor": [[2.87, -0.24, -0.19], [0.19, 3.1, 0.31], [0.2, 0.16, 2.56]]}, {"site": "In3", "mean": 2.83, "tensor": [[2.81, 0.23, 0.6], [-0.22, 2.83, 0], [-0.54, 0, 2.86]]}, {"site": "Se1", "mean": -1.82, "tensor": [[-1.89, 0.46, 0.45], [0.53, -2.02, -0.06], [0.4, -0.18, -1.57]]}, {"site": "Se2", "mean": -1.75, "tensor": [[-1.45, 0.27, -0.01], [0.41, -1.42, -0.25], [-0.07, -0.24, -2.39]]}, {"site": "Se3", "mean": -1.76, "tensor": [[-1.92, -0.62, -0.01], [-0.55, -1.56, -0.41], [-0.17, -0.31, -1.8]]}, {"site": "Se4", "mean": -2.03, "tensor": [[-2.04, -0.43, -0.73], [-0.34, -2.33, 0.29], [-0.69, 0.4, -1.72]]}, {"site": "Se5", "mean": -2.21, "tensor": [[-2.26, 0.23, 0.49], [0.14, -2.48, 0.2], [0.5, 0.21, -1.89]]}]}, "structure": {"cell": {"a": 5.833, "b": 7.163, "c": 7.208, "alpha": 80.8, "beta": 66.04, "gamma": 66.03}, "sites": [["Ag", "1a", 0, 0, 0], ["In", "1a", 0.3984, 0.7922, 0.3633], ["In", "1a", 0.5587, 0.1981, 0.5701], ["In", "1a", 0.7773, 0.5779, 0.789], ["Se", "1a", 0.1489, 0.3124, 0.9047], ["Se", "1a", 0.324, 0.6545, 0.0926], ["Se", "1a", 0.4916, 0.1216, 0.2652], ["Se", "1a", 0.7741, 0.4806, 0.4541], ["Se", "1a", 0.9285, 0.8963, 0.6819]], "relaxed_in": "r²SCAN+rVV10", "starting_structure": "a guess, made by putting other elements into another crystal's structure, and relaxing or resizing it with learned potentials"}, "ground_state": {"method": "r²SCAN+rVV10", "program": "dft", "energy_above_hull_meV_per_atom": 1, "magnetic_order": "none"}, "notes_on_the_results": {"notes": ["The DFT code puts the error of ε∞ from its k-points at 0.28, or 4.0% of its mean, which is within the 5% that we allow.", "Where the gap without exact exchange is narrow or closed, as it is here, HSE06's electronic permittivity can be far off."]}, "run_times": {"this_property": ["HSE06 single point (9 atoms, 36 k-points): 37 s on 16 vCPUs (Intel Xeon).", "HSE06 DFPT permittivity and Born charges with their ground state (9 atoms, 36 k-points, 288-point k-mesh for the field's response in a reduced basis, 2×2×2 k-mesh for the exact exchange in that response): 36 min on 32 vCPUs (Intel Xeon).", "Together these used 19 vCPU-hours."]}}